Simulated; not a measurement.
{"formula": "LiIn", "space_group": "Fd-3m", "property": "relaxed structure and ground state", "method": {"name": "optB88-vdW", "program": "VASP 6.6.1", "in_general": "The crystal is relaxed with density functional theory in VASP, a plane-wave PAW code, using optB88-vdW, a nonlocal van der Waals functional, with spin. DFT starts from a learned potential's guess (PET-MAD or PET-OMat) where that lies near the starting structure, and from the starting structure too where the guess goes far. A few collinear magnetic orders are tried wherever a moment survives, and the relaxation keeps the starting symmetry unless such an order lowers it. All this is at 0 K, for perfectly ordered crystals, without zero-point energy, spin–orbit coupling or a Hubbard U. VASP gives the energies, forces and stresses, and our own optimiser moves the atoms and the cell, with the stress corrected for the finite cutoff."}, "values": {"volume_Å3_per_atom": 20.34, "density_g_per_cm3": 4.97, "formation_energy_eV_per_atom": -0.283, "band_gap_eV": 0.0, "magnetic_order": "none"}, "structure": {"origin_choice": 2, "cell": {"a": 6.878}, "sites": [["Li", "8a", 0.125, 0.125, 0.125], ["In", "8b", 0.375, 0.375, 0.375]], "relaxed_in": "optB88-vdW", "starting_structure": "a measured one from the Crystallography Open Database", "before_relaxation": {"space_group": "Fd-3m", "origin_choice": 2, "cell": {"a": 6.786}, "sites": [["Li", "8a", 0.125, 0.125, 0.125], ["In", "8b", 0.375, 0.375, 0.375]]}}, "measured": ["Measured at an unlisted temperature: a = 6.786 Å (Zeitschrift für Physikalische Chemie, Abteilung B: Chemie der Elementarprozesse, Aufbau der Materie 20, 245, 1933; COD 1539527). Cells that old were often given in kX units, and so may be 0.2% too short. The relaxed volume is 4.1% larger."], "notes_on_the_results": {"notes": ["Relaxed LiIn: space group Fd-3m, 4 atoms in the primitive cell, 20.34 Å³ per atom, 4.97 g/cm³", "Neighbours: Li has 10 In (4 at 2.98 and 6 at 3.44 Å) and 4 Li at 2.98 Å. In has 10 Li (4 at 2.98 and 6 at 3.44 Å) and 4 In at 2.98 Å.", "Formation energy: −0.283 eV per atom, from bcc Li (space group Im-3m) and tetragonal In (space group I4/mmm).", "Magnetism: no moments survive from a start with parallel spins.", "Band gap (optB88-vdW): none, so it is a metal. Its electrons could fill whole bands, but these overlap the next by at least 0.85 eV. The density of states at the Fermi level, averaged over about 0.1 eV, is 0.20 per eV per atom."]}, "run_times": {"this_calculation": ["VASP, optB88-vdW single point (4 atoms, 4×4×4 k-mesh, spin-polarised, light settings): 18 s on 16 vCPUs (AMD EPYC).", "The learned potential PET-OMat, finite-difference Hessian to precondition DFT's relaxation, 2 runs (4 atoms): 8 to 9 s each on 4 vCPUs (AMD EPYC).", "VASP, optB88-vdW relaxation, 2 runs (4 atoms, 3 steps): 46 s (6×6×6 k-mesh) and 77 s (11×11×11 k-mesh) on 16 vCPUs (Intel Xeon).", "VASP, optB88-vdW single point with band energies (4 atoms, 8×8×8 k-mesh, bands at 68 k-points): 35 s on 16 vCPUs (Intel Xeon).", "Together these used 48 vCPU-minutes."]}}